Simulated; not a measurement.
{"material": "amorphous SiO₂/largely crystalline HfO₂ with an oxide layer of 50% La and 50% Mg", "family": "dipole layers between amorphous silica and largely crystalline hafnia", "design": {"dopant": "La", "codopant": "Mg", "share": 50}, "added_cations_1e14_per_cm2": {"La": 3.63, "Mg": 3.63}, "method": "Learned potentials made this structure. NEP89 quenched the two films, and PET-MAD relaxed them, and then, with every mass set to 25 u, melted the middle of the stack at 5000 K, held it at 3200 K for 4.5 ps, cooled it to 1400 K in 9 ps and then to 100 K, and relaxed it. r²SCAN at 500 eV (PAW, Γ point, dipole correction) then relaxed it for up to 12 steps, towards 0.12 eV/Å. Atoms tagged 0 stayed where the potentials put them, and those tagged 2 moved as one body. The undoped stacks' and crystalline oxides' values were calculated beforehand in the DFT code, with the same PAW files. A threshold shift is the vacuum step of a blank, which is the same stack with a layer of HfO₂, less this stack's.", "check_against_measurements": "This method missed its check: for six elements, differences between mean shifts were 0.32 V off, where 0.25 was allowed and predicting no change gives 0.44. That supports a large change's direction, and not its size. The other quantities are unchecked.", "limits": "There is no silicon channel, gate metal or fixed charge, and the layer was put at the interface by hand. The potentials have no explicit long-range electrostatics. PET-MAD's energies favour large dipoles more than r²SCAN's do, so it probably exaggerates differences between layers. The slab's free faces can set its gap. The melt's height is fixed by an assumed volume for each oxide, which the added thickness mostly repeats.", "note": "This is one small glass. Its step scatters from glass to glass by 0.6 to 1.2 V, depending on the layer, so only the mean of many is a prediction. A state's shares are as the DFT code divides it among the atoms, and another division would give other shares.", "zero_of_the_shifts": "The blank only adds HfO₂ to HfO₂, which should shift nothing, yet its vacuum step lies 0.26 ± 0.05 V from that of the stack with no layer, for an unknown cause. So the zero of these shifts is unsure by about that much, and those from the blank were mostly more negative than the measured ones.", "threshold_shift_of_all_cells_V": {"mean": -0.512, "standard_error": 0.077, "cells": 128, "mean_from_the_stack_with_no_layer": -0.247}, "r2SCAN": {"vacuum_step_hafnia_less_silica_eV": -0.952, "slab_gap_eV": 3.924, "highest_filled_state_shares": {"O": 0.95, "Si": 0.03, "Hf": 0.0, "Mg": 0.01, "La": 0.01}, "lowest_empty_state_shares": {"O": 0.4, "Si": 0.0, "Hf": 0.59, "Mg": 0.0, "La": 0.0}, "threshold_shift_V": -0.633, "largest_force_left_eV_per_angstrom": 0.092, "dopants": {"La": {"effective_coordination_number": 5.31, "oxygen_bond_angstrom": 2.443, "share_of_its_oxygens_on_Si": 0.75, "share_of_its_oxygens_on_Hf": 0.25}, "Mg": {"effective_coordination_number": 4.5, "oxygen_bond_angstrom": 2.057, "share_of_its_oxygens_on_Si": 0.53, "share_of_its_oxygens_on_Hf": 0.47}}, "Si_O_Si_bridges": 41, "oxygens_on_one_Si": 14, "O_O_bonds": 0}, "structure_from_the_learned_potentials": {"cell_angstrom": [10.5, 10.5, 29.0], "elements": "O O Si O O O O Si O O O Si O O O Si O Si Si O O O O O O O Si O Si Si O O O Si O O Si O Si O Si O O O O Si O O Si O Si O O O O Si O O Si O O Si Si O O Si Si O Si Si O O O Hf O Hf O Hf Hf Hf Hf Hf O O O O O Hf O O O O O O O Hf O Hf O Hf O Hf O O Hf O Hf O Hf O O O Hf O O O O Hf O O O O O Hf O Hf Hf O O O Hf O Hf O O O O Hf O Hf O O O O Mg O La O La Mg La O O O O O Mg Mg O O La O", "tags": "011101100111100111110100110110010101000001100110000011000111101100001101111222121222221211121211222122211122121111222122121211211211111122222121111111111111111111", "positions_angstrom": [[8.967, 6.445, 8.377], [2.155, 7.412, 14.174], [2.51, 2.846, 11.833], [4.887, 6.91, 9.844], [9.405, 0.626, 8.263], [10.442, 4.732, 12.933], [9.279, 4.911, 10.474], [9.169, 3.607, 6.508], [5.308, 5.463, 5.549], [3.272, 4.122, 12.576], [7.605, 9.103, 12.706], [8.378, 7.798, 13.359], [5.322, 7.578, 12.251], [7.286, 8.563, 8.14], [1.901, 3.538, 7.79], [2.052, 8.088, 15.652], [8.49, 0.348, 10.849], [2.031, 4.329, 9.179], [9.613, 10.415, 9.74], [2.884, 9.584, 9.969], [4.008, 9.13, 7.63], [3.609, 4.754, 9.397], [6.119, 5.39, 7.982], [0.86, 5.498, 9.05], [5.899, 0.184, 11.384], [8.068, 3.905, 12.366], [3.455, 10.267, 8.625], [9.082, 4.431, 17.878], [1.723, 9.655, 11.119], [6.698, 5.622, 6.43], [3.082, 10.198, 5.468], [0.557, 0.124, 10.429], [2.336, 0.606, 7.801], [7.396, 0.117, 12.078], [7.866, 4.524, 6.083], [1.527, 2.247, 12.928], [9.377, 0.523, 6.636], [7.292, 7.122, 6.074], [1.704, 3.716, 6.187], [3.676, 7.601, 5.334], [1.979, 0.696, 6.206], [2.093, 10.203, 12.586], [6.173, 5.267, 11.252], [3.804, 6.419, 7.514], [4.608, 0.813, 9.148], [4.345, 4.17, 13.902], [6.075, 2.69, 10.72], [8.884, 2.026, 6.184], [8.414, 7.812, 9.051], [9.402, 3.874, 8.093], [4.685, 5.792, 8.705], [0.396, 0.261, 6.058], [1.75, 3.44, 10.506], [3.703, 1.813, 11.402], [2.661, 4.949, 5.624], [9.754, 5.168, 8.998], [0.123, 4.007, 5.826], [1.307, 8.118, 11.503], [6.522, 3.806, 11.836], [4.397, 5.731, 14.148], [7.415, 7.46, 10.311], [7.172, 8.71, 6.507], [9.191, 5.123, 12.066], [4.107, 3.012, 14.996], [8.358, 9.813, 6.138], [4.127, 9.036, 6.013], [3.829, 6.07, 5.931], [2.122, 2.226, 5.63], [6.068, 6.896, 10.997], [5.07, 1.366, 10.634], [5.762, 9.239, 5.841], [9.579, 8.805, 9.466], [0.516, 2.933, 15.734], [7.466, 3.212, 18.007], [3.906, 9.673, 20.015], [3.87, 9.418, 22.131], [0.369, 5.537, 23.611], [2.118, 1.582, 23.235], [4.013, 8.448, 18.27], [7.366, 4.174, 22.141], [5.628, 5.651, 19.445], [2.119, 6.834, 23.239], [9.109, 5.584, 21.66], [7.371, 7.982, 23.666], [9.106, 0.334, 21.648], [0.368, 7.98, 23.662], [2.123, 9.408, 18.185], [0.368, 4.171, 22.137], [7.402, 9.668, 19.986], [0.29, 4.445, 20.029], [7.262, 1.684, 19.339], [5.621, 8.304, 21.85], [4.816, 0.104, 14.69], [2.117, 5.583, 21.656], [9.202, 1.846, 17.758], [0.286, 8.461, 18.332], [7.366, 2.729, 23.664], [7.368, 9.42, 22.132], [9.115, 3.058, 21.848], [9.118, 5.715, 19.461], [9.117, 8.304, 21.847], [0.367, 9.419, 22.133], [7.363, 0.287, 23.606], [9.231, 9.849, 18.024], [7.309, 8.403, 18.348], [0.3, 9.72, 20.012], [9.114, 1.583, 23.234], [5.616, 3.057, 21.85], [2.205, 0.594, 19.388], [5.62, 5.586, 21.658], [0.487, 1.726, 19.556], [5.598, 9.771, 18.048], [8.393, 0.472, 16.358], [2.074, 4.376, 17.961], [3.87, 0.284, 23.604], [2.12, 3.054, 21.845], [0.368, 2.727, 23.657], [9.258, 0.691, 19.57], [5.615, 0.334, 21.646], [3.869, 7.979, 23.662], [7.402, 4.377, 19.916], [2.118, 8.304, 21.847], [7.385, 6.859, 19.748], [5.62, 6.833, 23.244], [5.697, 7.191, 17.968], [2.062, 5.51, 19.591], [5.616, 1.58, 23.234], [9.738, 8.235, 14.084], [2.157, 1.69, 17.606], [0.36, 0.286, 23.604], [5.61, 0.515, 19.618], [7.474, 1.208, 13.254], [0.565, 2.996, 17.653], [7.538, 9.108, 16.316], [3.615, 6.855, 19.364], [5.639, 4.161, 18.008], [7.365, 5.537, 23.622], [9.117, 6.834, 23.243], [3.865, 2.726, 23.664], [3.868, 4.171, 22.138], [2.115, 0.332, 21.652], [3.535, 8.007, 16.336], [3.868, 5.536, 23.613], [3.874, 4.431, 20.019], [3.76, 3.286, 18.249], [7.074, 2.056, 16.245], [3.022, 6.598, 12.26], [0.815, 7.536, 16.57], [9.861, 2.554, 13.775], [0.932, 8.87, 13.464], [2.591, 1.092, 14.86], [9.009, 7.281, 17.848], [7.485, 7.186, 14.564], [4.024, 1.668, 19.357], [0.492, 6.9, 19.501], [8.616, 6.604, 12.304], [5.91, 1.772, 14.545], [9.038, 7.636, 15.852], [1.634, 9.602, 15.284], [9.662, 0.591, 15.004], [5.45, 8.395, 14.662], [5.727, 3.49, 13.23]]}, "structure_after_r2SCAN": {"cell_angstrom": [10.5, 10.5, 29.0], "elements": "O O Si O O O O Si O O O Si O O O Si O Si Si O O O O O O O Si O Si Si O O O Si O O Si O Si O Si O O O O Si O O Si O Si O O O O Si O O Si O O Si Si O O Si Si O Si Si O O O Hf O Hf O Hf Hf Hf Hf Hf O O O O O Hf O O O O O O O Hf O Hf O Hf O Hf O O Hf O Hf O Hf O O O Hf O O O O Hf O O O O O Hf O Hf Hf O O O Hf O Hf O O O O Hf O Hf O O O O Mg O La O La Mg La O O O O O Mg Mg O O La O", "tags": "011101100111100111110100110110010101000001100110000011000111101100001101111222121222221211121211222122211122121111222122121211211211111122222121111111111111111111", "positions_angstrom": [[8.967, 6.445, 8.377], [2.234, 7.312, 14.033], [2.54, 2.798, 11.804], [4.889, 6.918, 9.831], [9.405, 0.626, 8.263], [10.483, 4.67, 12.9], [9.299, 4.786, 10.446], [9.169, 3.607, 6.508], [5.308, 5.463, 5.549], [3.292, 4.054, 12.575], [7.671, 9.045, 12.677], [8.476, 7.72, 13.254], [5.352, 7.541, 12.226], [7.286, 8.563, 8.14], [1.901, 3.538, 7.79], [2.185, 7.916, 15.534], [8.517, 0.3, 10.816], [2.028, 4.326, 9.176], [9.646, 10.39, 9.715], [2.906, 9.555, 9.95], [4.008, 9.13, 7.63], [3.599, 4.775, 9.408], [6.119, 5.39, 7.982], [0.86, 5.498, 9.05], [5.937, 0.138, 11.349], [8.074, 3.919, 12.371], [3.455, 10.267, 8.625], [9.26, 4.204, 17.677], [1.746, 9.61, 11.089], [6.698, 5.622, 6.43], [3.082, 10.198, 5.468], [0.586, 0.094, 10.407], [2.336, 0.606, 7.801], [7.434, 0.056, 12.037], [7.866, 4.524, 6.083], [1.538, 2.168, 12.857], [9.377, 0.523, 6.636], [7.292, 7.122, 6.074], [1.704, 3.716, 6.187], [3.676, 7.601, 5.334], [1.979, 0.696, 6.206], [2.138, 10.155, 12.549], [6.178, 5.236, 11.198], [3.804, 6.419, 7.514], [4.608, 0.813, 9.148], [4.389, 4.097, 13.883], [6.128, 2.654, 10.681], [8.884, 2.026, 6.184], [8.414, 7.812, 9.051], [9.402, 3.874, 8.093], [4.685, 5.792, 8.705], [0.396, 0.261, 6.058], [1.781, 3.412, 10.488], [3.751, 1.784, 11.399], [2.661, 4.949, 5.624], [9.754, 5.168, 8.998], [0.123, 4.007, 5.826], [1.334, 8.074, 11.45], [6.546, 3.779, 11.801], [4.47, 5.661, 14.089], [7.416, 7.458, 10.3], [7.172, 8.71, 6.507], [9.243, 5.072, 12.024], [4.177, 2.937, 14.984], [8.358, 9.813, 6.138], [4.127, 9.036, 6.013], [3.829, 6.07, 5.931], [2.122, 2.226, 5.63], [6.081, 6.869, 10.967], [5.112, 1.337, 10.621], [5.762, 9.239, 5.841], [9.603, 8.785, 9.43], [0.64, 2.749, 15.637], [7.655, 2.973, 17.845], [4.09, 9.428, 19.828], [4.053, 9.155, 21.926], [0.552, 5.274, 23.406], [2.301, 1.318, 23.03], [4.18, 8.195, 18.112], [7.549, 3.911, 21.936], [5.79, 5.391, 19.241], [2.302, 6.57, 23.034], [9.292, 5.321, 21.455], [7.554, 7.718, 23.461], [9.289, 0.07, 21.443], [0.551, 7.716, 23.457], [2.292, 9.145, 18.04], [0.551, 3.908, 21.932], [7.584, 9.411, 19.784], [0.478, 4.164, 19.799], [7.432, 1.425, 19.158], [5.804, 8.04, 21.646], [4.894, -0.011, 14.625], [2.3, 5.32, 21.451], [9.372, 1.612, 17.595], [0.446, 8.21, 18.16], [7.549, 2.466, 23.459], [7.551, 9.157, 21.926], [9.298, 2.794, 21.643], [9.296, 5.472, 19.267], [9.3, 8.04, 21.642], [0.55, 9.156, 21.928], [7.546, 0.024, 23.401], [9.43, 9.612, 17.811], [7.46, 8.148, 18.168], [0.458, 9.457, 19.829], [9.297, 1.32, 23.029], [5.8, 2.794, 21.645], [2.386, 0.349, 19.188], [5.803, 5.322, 21.453], [0.664, 1.461, 19.384], [5.761, 9.509, 17.857], [8.57, 0.247, 16.175], [2.269, 4.149, 17.754], [4.053, 0.021, 23.399], [2.303, 2.791, 21.64], [0.552, 2.464, 23.452], [9.433, 0.429, 19.376], [5.798, 0.071, 21.441], [4.052, 7.715, 23.457], [7.592, 4.114, 19.722], [2.302, 8.041, 21.642], [7.548, 6.6, 19.558], [5.803, 6.57, 23.039], [5.859, 6.938, 17.776], [2.253, 5.256, 19.39], [5.799, 1.316, 23.029], [9.822, 8.122, 14.016], [2.302, 1.451, 17.422], [0.543, 0.023, 23.399], [5.781, 0.268, 19.418], [7.533, 1.159, 13.196], [0.726, 2.792, 17.549], [7.7, 8.887, 16.148], [3.806, 6.596, 19.198], [5.832, 3.924, 17.806], [7.548, 5.274, 23.417], [9.3, 6.571, 23.038], [4.048, 2.463, 23.459], [4.052, 3.907, 21.933], [2.298, 0.068, 21.446], [3.676, 7.793, 16.186], [4.051, 5.273, 23.408], [4.055, 4.158, 19.808], [3.953, 3.046, 17.972], [7.249, 1.843, 16.094], [3.069, 6.504, 12.154], [0.984, 7.27, 16.425], [9.891, 2.499, 13.726], [0.991, 8.812, 13.43], [2.666, 0.958, 14.778], [9.172, 7.032, 17.687], [7.596, 6.98, 14.392], [4.212, 1.417, 19.108], [0.67, 6.636, 19.312], [8.782, 6.604, 12.136], [5.983, 1.655, 14.486], [9.162, 7.357, 15.705], [1.738, 9.436, 15.255], [9.793, 0.416, 14.79], [5.572, 8.259, 14.592], [5.746, 3.416, 13.174]]}, "run_times": ["melt and quench of 2 cells with the learned potential PET-MAD, 64 runs (162 atoms): 2,331 to 4,431 s each on 4 vCPUs (AMD EPYC, Intel Xeon).", "r²SCAN relaxation, 128 runs (162 atoms): 132 to 919 s each on 16 vCPUs (AMD EPYC, Intel Xeon).", "HSE06 single point, 4 runs (162 atoms): 407 to 680 s each on 16 vCPUs (AMD EPYC, Intel Xeon)."]}